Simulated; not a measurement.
{"formula": "MgPd3P", "space_group": "P2_1/c", "property": "orbital make-up of the electronic states", "method": {"name": "r²SCAN, with Löwdin's projections of the states", "program": "our DFT code", "known_error": "In our tests on 61 crystals, our DFT code and VASP agreed within 0.05 eV on a centre and 1 point on a share nine times in ten, but another choice of orbitals often changes a share by 10 to 60% of itself, and typically moves a centre by 0.1 eV, or by 0.3 for an early metal's d and 0.7 for a metal's p."}, "notes": ["Our DFT code projects the states on free atoms' orbitals, made orthogonal by Löwdin's method, and our own script averages over energy, so counts and shares are approximate.", "A shell's centre is the mean energy of the middle 80% of its filled states, over all its element's atoms, and its marks are the means around their 10% and 90% points. Its count includes its share of the bonds, so a formally empty shell has one too.", "Energies are from the Fermi level, and states are counted down to −12 eV, or −17 for P 3p. A shell may have gaps between its marks, so its centre is a mean and needn't be a level. Weight in a distant band can pull a mark far out, and the centre too.", "Densities of states are of both spins, and are converged to about 5%, except beside narrow peaks and in dips. Those at the Fermi level are averaged over about 0.1 eV, so beside a steep edge they take in its tail.", "The rest of the states lies in shells that aren't named, such as most elements' outer s, or in no orbital, as between the atoms. Most metals' empty p shells aren't projected on, so their neighbours' counts and shares take in part of that weight."], "values": {"filled_shells": {"Pd 4d": {"electrons_per_atom": 9.3, "centre_eV": -3.21, "lower_mark_eV": -5.3, "upper_mark_eV": -1.5}, "P 3p": {"electrons_per_atom": 3.7, "centre_eV": -4.78, "lower_mark_eV": -6.8, "upper_mark_eV": -0.7}}, "states_at_the_fermi_level_per_eV_per_atom": 0.43, "mean_states_per_eV_per_atom_in_ranges_from_the_fermi_level": {"−1.5 to 0 eV": 0.54, "−0.3 to 0 eV": 0.43, "0 to 0.3 eV": 0.33, "0 to 1.5 eV": 0.27}, "shares_at_the_fermi_level_percent": {"Pd 4d": 46, "P 3p": 30, "the rest": 24}, "states_at_the_fermi_level_per_eV_per_atom_of_its_element": {"Pd 4d": 0.33, "P 3p": 0.66}}, "structure": {"cell": {"a": 7.514, "b": 5.226, "c": 9.238, "beta": 119.79}, "sites": [["Mg", "4e", 0.1802, 0.2333, 0.0777], ["Pd", "4e", 0.0266, 0.5107, 0.2717], ["Pd", "4e", 0.3448, 0.7243, 0.2321], ["Pd", "4e", 0.3878, 0.2158, 0.4103], ["P", "4e", 0.2591, 0.6892, 0.9553]], "relaxed_in": "r²SCAN", "starting_structure": "a calculated one from the Alexandria database"}, "ground_state": {"method": "r²SCAN", "program": "our DFT code", "energy_above_hull_meV_per_atom": 64, "magnetic_order": "none"}, "notes_on_the_results": {"notes": ["Within 1.5 eV of the Fermi level the density of states, per eV and atom and averaged over about 0.1 eV, is highest (0.79) at −1.40 eV. Within 1.5 eV of the Fermi level it is lowest (0.21) at +0.50 eV."]}, "run_times": {"this_property": ["Our DFT code, r²SCAN single point with density of states (20 atoms, 175 k-points, 1,040-point k-mesh for the density of states): 95 s on 16 vCPUs (Intel Xeon)."]}}